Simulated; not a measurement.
{"material": "amorphous Sn₆₉In₁₉Ga₁₂ oxide", "nominal_atomic_percent": {"Ga": 4.22, "In": 6.68, "O": 64.85, "Sn": 24.25}, "how_its_cells_were_made": "The learned potential PET-MAD-S 1.6 cooled 6 melts of about 100 atoms (starting temperature 3300 to 3800 K) at 73 to 240 K/ps, with its pressure corrected to DFT's, to 45% of their starting temperature, and then to 300 K in a few ps. VASP, in r²SCAN+rVV10 without spin, then relaxed each glass's atoms and volume at 0 K. Springs kept the hot anions from pairing. So fast a quench leaves more disorder than a real glass has, and the composition may really crystallise or unmix.", "cells": 6, "density": {"method": "The volume that VASP's r²SCAN+rVV10 gave after the learned potential's quench.", "known_error": "It was 4% from the measured density (root mean square) in 45 oxide glasses and dense films.", "g_per_cm3": 6.53}, "thermal_conductivity": {"method": "Calculated by the harmonic theory of Allen and Feldman, in r²SCAN+rVV10 without spin, by our plane-wave PAW DFT code. That relaxed each cell's atoms again at its volume, to 0.003 eV/Å, and found its force constants by perturbation theory, at 500 eV and Γ. They were interpolated to 4×4×4 wavevectors, with the long-ranged forces of the Born charges. A mode's diffusivity sums its couplings to the others by the heat flux, and we gave that sum's delta function a Gaussian's standard deviation of 1.1 meV, which is four spacings of the lower half of the modes. The modes have Bose–Einstein statistics, and the structure is frozen at every temperature. Anharmonicity, the long free paths of sound waves, any electrons' heat and a film's interfaces are left out.", "known_error": "It usually reads low, and it failed its check on films. For about 55 bulk oxide glasses at room temperature, it gave a median 0.8 of the measured value, and 0.65 to 1.1 for eight in ten. About a quarter of those were measured as diffusivities, which we multiplied by our own heat capacities. For 19 oxide and nitride films the median was 0.8 too, but that range was 0.5 to 1.6, and it predicted the changes between one laboratory's films no better than assuming none. In–Zn and In–Ga–Zn oxides read 0.45 to 0.75, and no oxide of Hf or Zr could be checked. Other temperatures are nearly unchecked, and the cold values can be much lower still, as Si₃N₄'s was at 100 K.", "numerical_tests": "In tests on three to fourteen oxide cells each, other k-points, a higher cutoff or HSE06 moved the value at 300 K by under 2%. Twice the atoms moved Al₂O₃'s by 2%, and SiO₂'s by −1 ± 8%. VASP's force constants, with our own sum, agreed within 3% in two cells.", "at_300_k_w_per_m_k": 0.804, "its_standard_error_over_the_cells": 0.01, "by_cell_at_300_k_w_per_m_k": {"1": 0.765, "2": 0.842, "3": 0.81, "4": 0.824, "5": 0.759, "6": 0.823}, "thermal_diffusivity_at_300_k_mm2_per_s": 0.324, "by_temperature_w_per_m_k": {"100 K": 0.431, "150 K": 0.578, "200 K": 0.681, "250 K": 0.753, "300 K": 0.804, "400 K": 0.867, "500 K": 0.901, "600 K": 0.922}}, "minimum_thermal_conductivity": {"method": "Cahill and Pohl's formula, for comparison, with the speeds of sound from Voigt's averages of VASP's r²SCAN+rVV10 elastic constants. For those a learned potential proposed how the ions follow a strain.", "known_error": "For about 75 oxides and nitrides, the value at 300 K was a median 1.0 times the measured one, and 0.7 to 1.6 for eight in ten. Such cells' Young's moduli average about a fifth under the measured ones, so the speeds are probably a tenth low.", "longitudinal_and_transverse_speeds_km_per_s": [5.23, 2.71], "at_300_k_w_per_m_k": 0.97, "at_high_temperature_w_per_m_k": 1.1}, "thermodynamics": {"method": "Our harmonic sums over the same r²SCAN+rVV10 modes of our DFT code, at constant volume.", "known_error": "They weren't checked against measurements. They leave out anharmonicity, expansion, the glass transition and the configurational entropy.", "heat_capacity_j_per_g_k": {"100 K": 0.16, "150 K": 0.238, "200 K": 0.299, "250 K": 0.346, "300 K": 0.38, "400 K": 0.423, "500 K": 0.448, "600 K": 0.463}, "vibrational_entropy_at_300_k_j_per_k_and_mole_of_atoms": 20.0, "zero_point_energy_mev_per_atom": 67.8}, "vibrations": {"method": "Our sums over the same harmonic r²SCAN+rVV10 modes and Allen–Feldman diffusivities of our DFT code, with the cells pooled. A participation ratio is 1 where all atoms share a mode's energy equally.", "known_error": "They weren't checked against measurements. In four cells of various glasses, VASP's wavenumbers agreed within about 5 cm⁻¹ (root mean square). So small a cell describes the lowest band poorly, and overstates a localised mode's participation ratio.", "columns": ["per cent of the modes", "their mean diffusivity in mm²/s", "per cent of the conductivity at 300 K", "their mean participation ratio at Γ", "per cent of the infrared intensity at Γ, by the Born charges of every cell"], "by_wavenumber_per_cm": {"0 to 50": [1.4, 0.933, 5.5, 0.16, 0.3], "50 to 100": [7.4, 0.505, 15.0, 0.25, 1.1], "100 to 150": [10.4, 0.434, 17.8, 0.31, 2.2], "150 to 200": [9.5, 0.391, 14.3, 0.37, 4.1], "200 to 250": [9.4, 0.328, 11.4, 0.4, 7.3], "250 to 300": [8.2, 0.257, 7.5, 0.38, 7.3], "300 to 350": [6.4, 0.212, 4.5, 0.32, 8.7], "350 to 400": [5.6, 0.195, 3.5, 0.25, 9.5], "400 to 450": [5.6, 0.23, 3.8, 0.26, 10.3], "450 to 500": [6.3, 0.262, 4.4, 0.25, 11.3], "500 to 550": [6.0, 0.259, 3.8, 0.27, 12.4], "550 to 600": [5.8, 0.249, 3.2, 0.25, 10.2], "600 to 650": [5.2, 0.224, 2.4, 0.24, 5.2], "650 to 700": [4.8, 0.191, 1.7, 0.18, 4.5], "700 to 750": [4.1, 0.136, 0.9, 0.14, 2.9], "750 to 800": [3.1, 0.067, 0.3, 0.07, 2.1], "800 to 850": [0.5, 0.016, 0.0, 0.02, 0.4], "850 to 900": [0.2, 0.007, 0.0, 0.02, 0.2], "900 to 950": [0.1, 0.003, 0.0, 0.01, 0.1]}}, "dielectric_response": {"method": "Perturbation theory in r²SCAN+rVV10 by our DFT code, on a shifted 2×2×2 mesh, with the ions' part from the harmonic modes at Γ. One soft mode can dominate that part in a cell, so these are medians over every cell.", "known_error": "These weren't themselves checked against measurements. In 356 oxide cells both constants were a median 2% above those of a method in VASP, whose static constant erred by about 25% against measured oxides. That one was 1.6 to 1.8 times too high for five of nine films with much La or Zr, and only 0.4 to 0.6 of the four highest measured constants, those of Nb₂O₅, SrTa₂O₆, LaLuO₃ and a bismuth borate.", "electronic_dielectric_constant": 4.31, "static_dielectric_constant": 15.6, "mean_born_charges_e": {"Ga": 3.1, "In": 3.39, "O": -2.08, "Sn": 4.1}}, "notes_on_the_results": {"remarks": ["1 of the 6 melts showed Bragg peaks at first, and ended amorphous only when cooled again, faster."]}, "run_times": ["r²SCAN+rVV10 relaxation, perturbation theory with a field and Allen–Feldman sums in our DFT code, 6 runs (97 to 102 atoms): 630 to 787 s each on 16 vCPUs (AMD EPYC)."]}